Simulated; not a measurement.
{"series": "Ru(CH2CHCHCH2)(CO)3* → Ru(CH2CHCHCH2)(CO)2* + CO* on Ru(0001)", "what_changes": "the layer that covers the face", "about": "These values are gathered from the members' own records, and the series may have further members that aren't given here. A pair of members is compared in the methods that have both. The methods disagree on it if two put it in opposite orders, each by more than any stated margin, and it's otherwise too close to tell if one is within that margin. Signs are counted likewise. A percentage is null where the mean size is within the margin. Agreement between methods doesn't show that they're right.", "quantities": [{"quantity": "the top above the free molecule, in eV", "methods_and_checks": ["Plane-wave PAW DFT. rev-vdW-DF2 made the structures and vibrations, from starts that learned potentials proposed, and r²SCAN+rVV10, optB88-vdW and RPBE are single points on those structures. optB88-vdW is close kin to rev-vdW-DF2, so their agreement shows little. RPBE has no dispersion, so it binds large fragments too weakly, to the slab and to each other. A star marks what is adsorbed. Energies are electronic, with no zero-point energy unless they say so. PET-MAD ran with D3 dispersion. A covered cell keeps its whole layer, and no barrier to getting through that is counted. Against 15 barriers of small molecules on Ru, Rh, Ir and NiAl, derived from measurements (three are those of functionals that match molecular beams, one of them RPBE), the mean absolute error was 0.41 eV (46% of the mean size) in rev-vdW-DF2, 0.50 (55%) in r²SCAN+rVV10, 0.35 (39%) in optB88-vdW and 0.16 (18%) in RPBE. On average rev-vdW-DF2 put the 7 from the gas 0.56 eV (77%) too low, the 5 splittings on the surface 0.29 eV (31%) too low and the 3 recombinations 0.28 eV (22%) too high. In rev-vdW-DF2, 29 differences between them of over 0.2 eV (0.87 on average) were 58% off, and 86% had the right sign. So rev-vdW-DF2 missed our pass mark (0.2 eV and 25%, with differences under 50% off and 85% right in sign). RPBE met it. Trends between faces are barely tested. No measured case had a halogen, a precursor or a large ligand, or was on Mo or a silicide. That check is of clean faces. Among spectators only two values were checked, water's binding among O on Ru and CO's barrier to burning among O on Rh (with 0.44 of a layer, against the measured 0.5), and the mean absolute error was 0.18 eV (20% of the mean size) in rev-vdW-DF2, 0.33 (37%) in r²SCAN+rVV10, 0.18 (21%) in optB88-vdW and 0.27 (30%) in RPBE. These are too few for a pass."], "members": [{"member": "none", "rev-vdW-DF2": -3.53, "r²SCAN+rVV10": -4.12, "optB88-vdW": -3.3, "RPBE": -0.94}, {"member": "CH2CHCHCH2*, 3 in the cell, or 1.9 a nm²", "note": "Its own record lists doubts.", "rev-vdW-DF2": -3.48, "r²SCAN+rVV10": -3.96, "optB88-vdW": -3.56, "RPBE": -0.84}, {"member": "CO*, 12 in the cell, or 7.5 a nm²", "note": "Its own record lists doubts.", "rev-vdW-DF2": -3.12, "r²SCAN+rVV10": -3.7, "optB88-vdW": -2.83, "RPBE": 0.74}, {"member": "NH*, 12 in the cell, or 7.5 a nm²", "note": "Its own record lists doubts. ", "rev-vdW-DF2": -2.65, "r²SCAN+rVV10": -3.23, "optB88-vdW": -2.56, "RPBE": 0.24}, {"member": "H*, 16 in the cell, or 10.1 a nm²", "note": "Its own record lists doubts.", "rev-vdW-DF2": -3.05, "r²SCAN+rVV10": -3.59, "optB88-vdW": -2.89, "RPBE": -0.51}, {"member": "O*, 16 in the cell, or 10.1 a nm²", "note": "Its own record lists doubts.", "rev-vdW-DF2": -1.1, "r²SCAN+rVV10": -1.73, "optB88-vdW": -1.14, "RPBE": 1.56}], "agreement": {"margin": 0.05, "all methods but RPBE": {"on_each_member's_sign": {"agree": 6, "disagree": 0}, "on_each_pair's_order": {"agree": 13, "disagree": 2}}, "all methods": {"on_each_member's_sign": {"agree": 3, "disagree": 3}, "on_each_pair's_order": {"agree": 12, "disagree": 3}}, "r²SCAN+rVV10 against rev-vdW-DF2": {"on_each_member's_sign": {"agree": 6, "disagree": 0}, "on_each_pair's_order": {"agree": 14, "disagree": 0, "too_close_to_tell": 1}, "mean_difference": -0.567, "mean_absolute_difference_as_percent_of_the_mean_size": 20.1, "mean_absolute_difference_in_changes_between_members_as_percent_of_their_mean_size": 6.1}, "optB88-vdW against rev-vdW-DF2": {"on_each_member's_sign": {"agree": 6, "disagree": 0}, "on_each_pair's_order": {"agree": 13, "disagree": 1, "too_close_to_tell": 1}, "mean_difference": 0.108, "mean_absolute_difference_as_percent_of_the_mean_size": 5.3, "mean_absolute_difference_in_changes_between_members_as_percent_of_their_mean_size": 18.6}, "RPBE against rev-vdW-DF2": {"on_each_member's_sign": {"agree": 3, "disagree": 3}, "on_each_pair's_order": {"agree": 12, "disagree": 2, "too_close_to_tell": 1}, "mean_difference": 2.86, "mean_absolute_difference_as_percent_of_the_mean_size": 101.5, "mean_absolute_difference_in_changes_between_members_as_percent_of_their_mean_size": 51.1}}}]}